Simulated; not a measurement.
{"formula": "Y3WO6(BO3)", "space_group": "P6_3", "property": "electronic permittivity and Born charges", "method": {"name": "HSE06 perturbation theory, with the ions held, on the structure from r²SCAN", "program": "dft", "known_error": "In our tests of HSE06 on 19 crystals without moments, the electronic permittivity was typically 2% from the measured one, and at worst 35% too low."}, "notes": ["The indices and the reflectance, at normal incidence, hold well below the gap and above the vibrations, and the polarisability is by Clausius and Mossotti's relation. A single permittivity is a mean over directions, and the single index and the reflectance follow from the mean electronic permittivity. The principal indices are listed lowest first, and the birefringence is their spread.", "Tensors have x along a and y in the plane of a and b, and a Born tensor is that of the atom at its site's listed position, with a row for each direction of the field. An element's sites are numbered in the structure's order.", "The structure's stability wasn't tested in HSE06.", "The values leave out spin–orbit coupling.", "The remaining notes are on the crystal's structure and ground state.", "In a wide-gap oxide of Ti, V, Nb, Ta, Mo or W, the gap in r²SCAN is typically 0 to 15% below the measured edge of absorption, by our tests."], "values": {"electronic_permittivity": 3.89, "refractive_index": 1.97, "principal_refractive_indices": [1.964, 1.964, 1.986], "birefringence": 0.023, "reflectance_below_the_gap": 0.107, "electronic_polarisability_Å3_per_formula_unit": 19.4, "electronic_permittivity_tensor": [[3.86, 0, 0], [0, 3.86, 0], [0, 0, 3.95]], "born_charges_e": [{"site": "Y", "mean": 3.93, "tensor": [[3.85, 0.38, 0], [0.4, 4.01, -0.09], [-0.15, 0.36, 3.94]]}, {"site": "W", "mean": 6.31, "tensor": [[5.82, 0.12, 0], [-0.12, 5.82, 0], [0, 0, 7.29]]}, {"site": "B", "mean": 2.22, "tensor": [[2.83, -0.07, 0], [0.07, 2.83, 0], [0, 0, 1.0]]}, {"site": "O1", "mean": -2.07, "tensor": [[-2.0, 0.2, -0.21], [0.03, -2.63, 0.25], [-0.25, 0.21, -1.58]]}, {"site": "O2", "mean": -2.31, "tensor": [[-2.57, -0.22, -0.58], [-0.15, -1.87, -0.38], [-0.66, -0.38, -2.5]]}, {"site": "O3", "mean": -2.39, "tensor": [[-2.99, 0.3, 0.91], [0.41, -1.56, -0.93], [0.87, -0.73, -2.62]]}]}, "structure": {"cell": {"a": 8.467, "c": 5.341}, "sites": [["Y", "6c", 0.0822, 0.3579, 0], ["W", "2b", "1/3", "2/3", 0.4587], ["B", "2a", 0, 0, 0.3329], ["O", "6c", 0.0556, 0.1819, 0.3424], ["O", "6c", 0.1331, 0.6175, 0.2252], ["O", "6c", 0.1982, 0.733, 0.6668]], "relaxed_in": "r²SCAN", "starting_structure": "a guess, made by putting other elements into another crystal's structure, and relaxing or resizing it with learned potentials"}, "ground_state": {"method": "r²SCAN", "program": "dft", "energy_above_hull_meV_per_atom": 9, "magnetic_order": "none"}, "run_times": {"this_property": ["HSE06 single point (28 atoms, 12 k-points): 24 s on 16 vCPUs (AMD EPYC).", "HSE06 DFPT permittivity and Born charges with their ground state (28 atoms, 12 k-points, further k-points of its own for the field's response): 1.7 min on 16 vCPUs (Intel Xeon).", "Together these used 34 vCPU-minutes."]}}